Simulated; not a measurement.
{"formula": "Pd5BiSe", "space_group": "P4/mmm", "property": "plasma frequency and Fermi velocity", "method": {"name": "r²SCAN", "program": "The DFT code and BoltzTraP2 26.3.1", "known_error": "In our tests on 28 metals, its plasma frequencies missed the measured ones by 13% in the median and were mostly too high, most of all in the magnets Fe and FeSn, at 1.7 and 2.6 times the measured."}, "notes": ["BoltzTraP2 interpolated the bands from 168 irreducible k-points. The sums over the Fermi surface are at 300 K, without spin–orbit coupling. The plasma frequency is Drude's, unscreened. All electrons are taken to have one mean free path λ, which isn't calculated. Correlations that make electrons heavier are left out."], "values": {"plasma_frequency_eV": 4.2, "rms_fermi_velocity_1e5_m_per_s": 4.57, "resistivity_times_mean_free_path_1e-16_ohm_m2": 13.5, "lowest_plasma_frequency_eV": 3.98, "highest_plasma_frequency_eV": 4.31, "resistivity_times_mean_free_path_along_best_axis_1e-16_ohm_m2": 12.5, "resistivity_times_mean_free_path_along_worst_axis_1e-16_ohm_m2": 16.0}, "structure": {"cell": {"a": 4.168, "c": 7.034}, "sites": [["Pd", "1a", 0, 0, 0], ["Pd", "4i", 0, 0.5, 0.2883], ["Bi", "1c", 0.5, 0.5, 0], ["Se", "1b", 0, 0, 0.5]], "relaxed_in": "r²SCAN", "starting_structure": "a calculated one from the Alexandria database"}, "ground_state": {"method": "r²SCAN", "program": "dft", "energy_above_hull_meV_per_atom": 47, "magnetic_order": "none"}, "notes_on_the_results": {"notes": ["The plasma frequency is 4.31 eV in the ab plane and 3.98 along c, with a root mean square of 4.20. On their own k-mesh, these sums have 0.56 states per eV and atom at the Fermi level.", "The resistivity times λ is 12.5 × 10⁻¹⁶ Ω m² in the ab plane and 16.0 along c, with a harmonic mean of 13.5."]}, "run_times": {"this_property": ["r²SCAN single point with band energies, 2 runs (7 atoms, 384 k-points): 19 s (bands at 72 k-points) and 21 s (bands at 168 k-points) on 4 vCPUs (Intel Xeon).", "r²SCAN single point with band energies (7 atoms, 384 k-points, bands at 320 k-points): 10 s on 16 vCPUs (Intel Xeon).", "BoltzTraP2, band interpolation and Boltzmann transport, 2 runs (7 atoms, 5 bands): 5 s (72 irreducible k-points) and 5 s (168 irreducible k-points) on 4 vCPUs (AMD EPYC).", "Together these used 6.0 vCPU-minutes."]}}